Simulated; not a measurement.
{"material": "amorphous SiO₂/largely crystalline HfO₂ with an oxide layer of 75% Ca and 25% Na", "family": "dipole layers between amorphous silica and largely crystalline hafnia", "design": {"dopant": "Ca", "codopant": "Na", "share": 25}, "added_cations_1e14_per_cm2": {"Ca": 5.44, "Na": 1.81}, "method": "Learned potentials made this structure. NEP89 quenched the two films, and PET-MAD relaxed them, and then, with every mass set to 25 u, melted the middle of the stack at 5000 K, held it at 3200 K for 4.5 ps, cooled it to 1400 K in 9 ps and then to 100 K, and relaxed it. r²SCAN at 500 eV (PAW, Γ point, dipole correction) then relaxed it for up to 12 steps, towards 0.12 eV/Å. Atoms tagged 0 stayed where the potentials put them, and those tagged 2 moved as one body. The undoped stacks' and crystalline oxides' values were calculated beforehand in the DFT code, with the same PAW files. A threshold shift is the vacuum step of a blank, which is the same stack with a layer of HfO₂, less this stack's.", "check_against_measurements": "This method missed its check: for six elements, differences between mean shifts were 0.32 V off, where 0.25 was allowed and predicting no change gives 0.44. That supports a large change's direction, and not its size. The other quantities are unchecked. No measured shift was compared for Ca. No measured shift was compared for Na.", "limits": "There is no silicon channel, gate metal or fixed charge, and the layer was put at the interface by hand. The potentials have no explicit long-range electrostatics. PET-MAD's energies favour large dipoles more than r²SCAN's do, so it probably exaggerates differences between layers. The slab's free faces can set its gap. The melt's height is fixed by an assumed volume for each oxide, which the added thickness mostly repeats.", "note": "This is one small glass. Its step scatters from glass to glass by 0.6 to 1.2 V, depending on the layer, so only the mean of many is a prediction. A state's shares are as the DFT code divides it among the atoms, and another division would give other shares.", "zero_of_the_shifts": "The blank only adds HfO₂ to HfO₂, which should shift nothing, yet its vacuum step lies 0.26 ± 0.05 V from that of the stack with no layer, for an unknown cause. So the zero of these shifts is unsure by about that much, and those from the blank were mostly more negative than the measured ones.", "threshold_shift_of_all_cells_V": {"mean": -1.138, "standard_error": 0.086, "cells": 128, "mean_from_the_stack_with_no_layer": -0.874}, "r2SCAN": {"vacuum_step_hafnia_less_silica_eV": -0.482, "slab_gap_eV": 4.257, "highest_filled_state_shares": {"O": 0.95, "Si": 0.02, "Hf": 0.0, "Ca": 0.03, "Na": 0.0}, "lowest_empty_state_shares": {"O": 0.39, "Si": 0.0, "Hf": 0.6, "Ca": 0.01, "Na": 0.0}, "threshold_shift_V": -1.309, "largest_force_left_eV_per_angstrom": 0.088, "dopants": {"Ca": {"effective_coordination_number": 4.83, "oxygen_bond_angstrom": 2.339, "share_of_its_oxygens_on_Si": 0.67, "share_of_its_oxygens_on_Hf": 0.5}, "Na": {"effective_coordination_number": 4.33, "oxygen_bond_angstrom": 2.537, "share_of_its_oxygens_on_Si": 0.6, "share_of_its_oxygens_on_Hf": 0.5}}, "Si_O_Si_bridges": 41, "oxygens_on_one_Si": 14, "O_O_bonds": 0}, "structure_from_the_learned_potentials": {"cell_angstrom": [10.5, 10.5, 29.0], "elements": "O O Si O Si O Si O O O O Si O Si O O Si O O O O O O Si O O O O Si O O O Si Si Si O O Si O O Si O Si O O Si Si O O Si O Si Si O Si Si O O O O O O O O O O O Si O O Si Si Hf O O Hf O Hf Hf O O O O O O Hf O Hf O O O O O Hf Hf O Hf Hf O O Hf Hf O O Hf Hf Hf O O Hf O Hf O O O O O O Hf Hf O O O Hf O Hf O O O O O O O O O O O O Hf O O O Hf Hf Ca Na O Ca O O Ca Ca Ca O Ca O O Na O", "tags": "111000110001001010101111110011110111101001001100010100001011100110110101222222112212222211212222122111211211212111222212121211211121111121121121111111111111111", "positions_angstrom": [[5.891, 0.138, 11.106], [1.928, 5.451, 12.752], [7.106, 6.194, 12.205], [10.055, 2.446, 9.248], [4.059, 4.326, 6.298], [10.076, 6.903, 8.09], [5.128, 8.087, 13.509], [10.463, 8.745, 10.658], [9.13, 8.247, 6.212], [6.52, 6.773, 8.053], [8.006, 0.011, 6.144], [4.883, 9.358, 10.895], [5.602, 4.932, 6.232], [1.937, 6.441, 5.99], [1.867, 6.821, 9.762], [5.473, 0.71, 6.881], [8.596, 4.978, 15.827], [7.048, 4.171, 8.285], [5.682, 8.111, 10.249], [9.766, 10.467, 7.996], [9.232, 0.468, 10.521], [3.684, 9.773, 9.896], [1.482, 0.536, 10.266], [3.025, 0.762, 9.721], [6.661, 5.5, 10.745], [6.52, 2.814, 10.422], [3.003, 5.303, 5.452], [2.064, 6.485, 7.616], [0.183, 10.36, 11.062], [9.215, 6.352, 15.261], [8.854, 4.382, 10.175], [7.773, 5.03, 13.057], [3.913, 1.186, 6.725], [9.236, 7.606, 10.967], [7.243, 4.189, 9.926], [4.002, 1.77, 10.55], [4.114, 7.845, 14.747], [9.46, 9.825, 6.506], [5.708, 6.61, 13.001], [7.665, 1.368, 8.338], [1.809, 9.397, 6.248], [8.289, 7.764, 9.661], [6.841, 5.403, 7.23], [6.835, 9.361, 8.257], [0.252, 10.357, 12.63], [10.365, 3.854, 9.899], [6.793, 7.977, 9.112], [0.389, 10.054, 5.723], [3.007, 0.001, 6.015], [5.505, 1.785, 11.232], [3.948, 2.685, 6.006], [2.423, 5.181, 8.964], [1.074, 7.456, 8.451], [0.328, 6.162, 5.685], [9.141, 1.09, 9.012], [9.542, 6.713, 6.563], [5.682, 2.14, 12.758], [3.537, 4.511, 7.779], [2.996, 4.566, 10.386], [1.125, 4.994, 16.224], [0.642, 3.702, 11.333], [3.166, 1.264, 8.17], [1.465, 8.93, 7.811], [2.879, 3.047, 12.637], [4.214, 8.696, 12.24], [2.218, 7.992, 5.486], [10.16, 6.421, 11.455], [2.961, 2.228, 14.077], [8.254, 5.712, 6.45], [0.907, 4.539, 8.842], [6.946, 0.243, 7.387], [2.179, 4.218, 11.786], [9.846, 8.874, 23.11], [2.842, 2.376, 21.541], [8.091, 4.78, 23.537], [8.094, 0.966, 22.022], [9.84, 2.379, 21.539], [4.593, 0.966, 22.025], [6.195, 6.328, 19.004], [4.167, 2.829, 14.959], [2.842, 7.624, 21.525], [1.094, 10.018, 23.542], [8.039, 1.079, 19.945], [8.097, 10.023, 23.543], [9.844, 5.097, 21.722], [6.344, 8.875, 23.114], [6.342, 10.351, 21.733], [1.095, 6.212, 22.005], [5.89, 4.399, 18.824], [8.503, 3.552, 19.552], [4.59, 10.022, 23.548], [8.155, 6.38, 19.843], [9.849, 7.625, 21.522], [2.844, 3.63, 23.123], [6.343, 3.633, 23.118], [8.092, 2.337, 23.494], [5.861, 10.264, 18.554], [9.842, 3.631, 23.121], [9.845, 10.351, 21.726], [7.106, 4.272, 15.699], [3.941, 8.359, 16.67], [0.696, 6.899, 16.206], [4.595, 2.335, 23.498], [4.974, 1.226, 19.733], [9.486, 8.634, 19.314], [1.094, 0.965, 22.021], [9.815, 1.863, 19.27], [1.087, 6.083, 19.882], [1.094, 7.576, 23.481], [9.752, 5.206, 19.13], [1.094, 4.774, 23.538], [0.742, 3.072, 16.48], [7.567, 1.141, 14.872], [4.431, 6.477, 19.892], [6.344, 5.098, 21.717], [8.097, 7.582, 23.476], [6.339, 2.377, 21.538], [2.846, 5.095, 21.724], [2.601, 7.422, 19.421], [8.094, 6.215, 22.003], [6.689, 1.598, 17.734], [4.595, 4.779, 23.539], [3.739, 9.223, 18.752], [2.843, 8.873, 23.113], [1.159, 1.211, 19.95], [7.872, 2.367, 16.218], [1.089, 2.332, 23.495], [0.491, 3.613, 18.747], [8.807, 5.011, 17.428], [6.266, 9.118, 13.905], [6.346, 7.628, 21.524], [7.459, 9.039, 18.875], [1.981, 1.754, 17.539], [1.171, 8.811, 19.605], [1.025, 7.813, 14.545], [5.28, 9.93, 16.704], [4.597, 7.581, 23.476], [10.015, 7.336, 17.943], [6.636, 2.694, 19.492], [2.844, 10.349, 21.729], [7.999, 7.595, 12.094], [5.574, 7.234, 17.389], [4.594, 6.214, 22.004], [1.762, 10.369, 18.346], [1.646, 7.512, 12.178], [7.909, 10.436, 12.828], [10.11, 10.316, 18.428], [1.35, 10.185, 14.547], [2.518, 7.024, 17.431], [1.461, 2.299, 14.797], [5.342, 0.662, 14.609], [10.067, 5.02, 13.21], [5.657, 4.107, 13.889], [2.118, 9.49, 16.597], [2.594, 2.982, 19.396], [3.208, 0.643, 13.846], [9.47, 3.673, 15.266], [7.31, 8.227, 15.826], [9.593, 2.006, 17.204]]}, "structure_after_r2SCAN": {"cell_angstrom": [10.5, 10.5, 29.0], "elements": "O O Si O Si O Si O O O O Si O Si O O Si O O O O O O Si O O O O Si O O O Si Si Si O O Si O O Si O Si O O Si Si O O Si O Si Si O Si Si O O O O O O O O O O O Si O O Si Si Hf O O Hf O Hf Hf O O O O O O Hf O Hf O O O O O Hf Hf O Hf Hf O O Hf Hf O O Hf Hf Hf O O Hf O Hf O O O O O O Hf Hf O O O Hf O Hf O O O O O O O O O O O O Hf O O O Hf Hf Ca Na O Ca O O Ca Ca Ca O Ca O O Na O", "tags": "111000110001001010101111110011110111101001001100010100001011100110110101222222112212222211212222122111211211212111222212121211211121111121121121111111111111111", "positions_angstrom": [[5.897, 0.179, 11.074], [1.909, 5.503, 12.731], [7.104, 6.223, 12.17], [10.055, 2.446, 9.248], [4.059, 4.326, 6.298], [10.076, 6.903, 8.09], [5.154, 8.145, 13.474], [10.464, 8.775, 10.661], [9.13, 8.247, 6.212], [6.52, 6.773, 8.053], [8.006, 0.011, 6.144], [4.896, 9.394, 10.873], [5.602, 4.932, 6.232], [1.937, 6.441, 5.99], [1.868, 6.838, 9.756], [5.473, 0.71, 6.881], [8.588, 5.127, 15.729], [7.048, 4.171, 8.285], [5.683, 8.131, 10.244], [9.766, 10.467, 7.996], [9.212, 0.472, 10.51], [3.695, 9.794, 9.872], [1.481, 0.546, 10.262], [3.023, 0.774, 9.719], [6.664, 5.533, 10.705], [6.52, 2.831, 10.402], [3.003, 5.303, 5.452], [2.064, 6.485, 7.616], [0.171, 10.389, 11.051], [9.225, 6.475, 15.117], [8.86, 4.38, 10.168], [7.755, 5.044, 13.005], [3.913, 1.186, 6.725], [9.241, 7.627, 10.948], [7.248, 4.202, 9.922], [3.991, 1.79, 10.543], [4.13, 7.919, 14.7], [9.46, 9.825, 6.506], [5.707, 6.658, 12.96], [7.665, 1.368, 8.338], [1.809, 9.397, 6.248], [8.3, 7.788, 9.638], [6.841, 5.403, 7.23], [6.835, 9.361, 8.257], [0.189, 10.444, 12.616], [10.376, 3.86, 9.886], [6.793, 7.977, 9.112], [0.389, 10.054, 5.723], [3.007, 0.001, 6.015], [5.5, 1.818, 11.216], [3.948, 2.685, 6.006], [2.426, 5.198, 8.95], [1.074, 7.456, 8.451], [0.328, 6.162, 5.685], [9.141, 1.09, 9.012], [9.542, 6.713, 6.563], [5.677, 2.196, 12.735], [3.537, 4.511, 7.779], [3.015, 4.613, 10.368], [1.16, 5.14, 16.098], [0.674, 3.72, 11.307], [3.166, 1.264, 8.17], [1.465, 8.93, 7.811], [2.947, 3.141, 12.609], [4.229, 8.751, 12.22], [2.218, 7.992, 5.486], [10.169, 6.439, 11.408], [2.967, 2.314, 14.042], [8.254, 5.712, 6.45], [0.917, 4.533, 8.824], [6.946, 0.243, 7.387], [2.197, 4.278, 11.764], [9.86, 9.096, 22.996], [2.856, 2.599, 21.427], [8.105, 5.003, 23.423], [8.109, 1.189, 21.908], [9.854, 2.601, 21.424], [4.607, 1.189, 21.911], [6.21, 6.526, 18.914], [4.155, 2.901, 14.954], [2.857, 7.847, 21.411], [1.108, 10.241, 23.428], [8.049, 1.27, 19.828], [8.111, 10.245, 23.428], [9.858, 5.32, 21.608], [6.359, 9.098, 23.0], [6.357, 10.574, 21.618], [1.11, 6.435, 21.891], [5.902, 4.597, 18.742], [8.517, 3.738, 19.432], [4.605, 10.244, 23.433], [8.18, 6.588, 19.732], [9.863, 7.847, 21.408], [2.859, 3.852, 23.009], [6.358, 3.856, 23.004], [8.106, 2.559, 23.38], [5.897, 10.46, 18.446], [9.856, 3.853, 23.006], [9.86, 10.574, 21.612], [7.106, 4.398, 15.613], [3.953, 8.521, 16.589], [0.701, 7.033, 16.096], [4.609, 2.557, 23.384], [4.984, 1.431, 19.621], [9.532, 8.819, 19.197], [1.108, 1.188, 21.906], [9.835, 2.041, 19.16], [1.095, 6.277, 19.768], [1.108, 7.799, 23.366], [9.758, 5.38, 19.033], [1.108, 4.997, 23.424], [0.758, 3.228, 16.395], [7.609, 1.22, 14.803], [4.442, 6.668, 19.782], [6.358, 5.32, 21.603], [8.111, 7.805, 23.362], [6.353, 2.6, 21.424], [2.86, 5.317, 21.61], [2.617, 7.61, 19.314], [8.109, 6.438, 21.889], [6.7, 1.781, 17.624], [4.61, 5.002, 23.424], [3.751, 9.392, 18.662], [2.858, 9.096, 22.998], [1.185, 1.421, 19.837], [7.896, 2.495, 16.102], [1.104, 2.554, 23.381], [0.5, 3.799, 18.613], [8.812, 5.223, 17.322], [6.3, 9.174, 13.852], [6.36, 7.85, 21.41], [7.481, 9.22, 18.713], [2.012, 1.938, 17.438], [1.185, 8.996, 19.504], [1.065, 7.978, 14.468], [5.314, 10.074, 16.611], [4.612, 7.804, 23.362], [10.034, 7.546, 17.804], [6.644, 2.886, 19.377], [2.858, 10.572, 21.615], [8.002, 7.613, 12.06], [5.583, 7.388, 17.29], [4.608, 6.436, 21.889], [1.802, 10.559, 18.262], [1.646, 7.566, 12.184], [7.971, 10.511, 12.822], [10.15, 10.509, 18.321], [1.323, 10.333, 14.501], [2.508, 7.21, 17.328], [1.447, 2.421, 14.701], [5.358, 0.74, 14.546], [10.055, 5.011, 13.14], [5.594, 4.198, 13.856], [2.167, 9.694, 16.513], [2.647, 3.183, 19.264], [3.206, 0.734, 13.791], [9.472, 3.814, 15.189], [7.338, 8.427, 15.85], [9.609, 2.164, 17.103]]}, "run_times": ["melt and quench of 2 cells with the learned potential PET-MAD, 64 runs (159 atoms): 2,047 to 5,089 s each on 4 vCPUs (AMD EPYC, Intel Xeon).", "r²SCAN relaxation, 128 runs (159 atoms): 94 to 1,174 s each on 16 vCPUs (AMD EPYC, Intel Xeon).", "HSE06 single point, 4 runs (159 atoms): 416 to 817 s each on 16 vCPUs (AMD EPYC, Intel Xeon)."]}